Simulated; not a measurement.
{"formula": "ScMoF6", "space_group": "Fm-3m", "property": "effective masses", "method": {"name": "r²SCAN+U without spin–orbit coupling or phonons, as the bare bands' conductivity masses, averaged over each edge's carriers at 300 K", "program": "The DFT code and BoltzTraP2 26.3.1"}, "notes": ["The distance to the next band is the least at one k-point, among the states within 0.1 eV of the edge.", "The masses are averaged over magnetic domains.", "The moments are held in their order, which a real crystal may have lost at 300 K. Another order, even of nearly the same energy, can halve or double a heavy mass.", "These masses can depend strongly on the U, and with the same U two codes differed by a quarter in one of our tests. Real carriers in such a crystal may hop as small polarons, which are left out.", "The remaining notes are on the crystal's structure and ground state.", "The gap in r²SCAN+U may be too narrow, but a U on Mo or W can also open a gap in a crystal that is really a metal.", "r²SCAN+U can choose the wrong magnetic order, or give one to a crystal that really has none."], "caution": "Some of these results are doubtful; see the notes after them.", "values": {"electron_mass_mₑ": 1.8, "electron_density_of_states_mass_mₑ": 3.3, "effective_density_of_conduction_states_at_300_K_per_cm3": 1.5e+20, "distance_to_the_next_conduction_band_of_its_spin_eV": 0.17, "hole_mass_mₑ": 6.2, "hole_density_of_states_mass_mₑ": 7.8, "effective_density_of_valence_states_at_300_K_per_cm3": 5.5e+20, "distance_to_the_next_valence_band_of_its_spin_eV": 0.04}, "structure": {"cell": {"a": 8.139}, "sites": [["Sc", "4a", 0, 0, 0], ["Mo", "4b", 0.5, 0.5, 0.5], ["F", "24e", 0.2471, 0, 0]], "relaxed_in": "r²SCAN+U (U = 2.7 eV on Mo)", "starting_structure": "a calculated one, made by putting other elements into a structure from the Materials Project or the Crystallography Open Database and relaxing it with the learned potential PET-OMat"}, "ground_state": {"method": "r²SCAN+U", "program": "dft", "energy_above_hull_meV_per_atom": 6, "magnetic_order": "antiferromagnetic"}, "notes_on_the_results": {"notes": ["The magnetic cell is twice as large as the crystal's primitive cell. That folds the bands, so the next band can be the same one, brought from another wavevector."], "on_the_method": {"known_error": "We have no test on magnets or on bands as narrow as its holes', whose masses depend strongly on the functional and the U, and whose real carriers often hop as small polarons."}}, "run_times": {"this_property": ["r²SCAN+U single point with band energies, 6 runs (16 atoms, 216 k-points, spin-polarised): from 10 s (bands at 2 k-points) to 32 s (bands at 320 k-points) on 16 vCPUs (AMD EPYC), summing to 2.1 min.", "BoltzTraP2, band interpolation and Boltzmann transport (16 atoms, 16 bands, 268 irreducible k-points): 7 s on 4 vCPUs (AMD EPYC).", "Together these used 34 vCPU-minutes."]}}